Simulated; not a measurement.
{"formula": "La4AgZn3", "space_group": "P4/mmm", "property": "magnetic moments under pressure", "method": {"name": "r²SCAN, from cells of slightly less and more volume with the shape and atoms relaxed, at 0 K", "program": "dft", "known_error": "In our tests of r²SCAN on three strongly magnetic metals, the net moment's fall with pressure was within 12% of the measured one in two of them, but three times too small in YFe₂, and in 29 crystals whose d ln m/d ln V was 1 or more, another meta-GGA found no magnetic order in half, and typically differed by a factor of two in the rest."}, "caution": "The crystal's structure or ground state is in some doubt; see the notes after the results.", "structure": {"cell": {"a": 3.77, "c": 15.061}, "sites": [["La", "2g", 0, 0, 0.1306], ["La", "2g", 0, 0, 0.3764], ["Ag", "1c", 0.5, 0.5, 0], ["Zn", "1d", 0.5, 0.5, 0.5], ["Zn", "2h", 0.5, 0.5, 0.2537]], "relaxed_in": "r²SCAN", "starting_structure": "a calculated one from the Alexandria database"}, "values": {"log_moment_slope_with_log_volume": 2.4, "hydrostatic_bulk_modulus_GPa": 50.3}, "ground_state": {"method": "r²SCAN", "program": "dft", "energy_above_hull_meV_per_atom": 0, "magnetic_order": "ferromagnetic", "kind_of_order_is_decided_in_this_method": false}, "notes_on_the_results": {"notes": ["With 2% less and more volume (steps of 0.02 in ln V), and the shape and atoms relaxed, in the same magnetic order, the pressure changes by +1.04 and −0.97 GPa, which is a bulk modulus of 50.3 GPa. Each 1% of volume changes a by 0.32% and c by 0.36%.", "The integral of the spin density's size, which is 0.07 μB per atom, changes by −4.36% when squeezed and by +5.25% when stretched, so d ln m/d ln V is 2.40. The net moment changes by +0.008 and −0.006 μB per formula unit.", "The remaining notes are on the crystal's structure and ground state.", "The magnetic order is undecided, since the lowest states are too close to rank with confidence. DFT often gives a metal weak moments that the real one lacks, so this one's may not be real."]}, "run_times": {"this_property": ["r²SCAN relaxation in a fixed cell, 5 runs (8 atoms, 400 k-points, spin-polarised): from 28 s (2 steps) to 50 s (3 steps) on 16 vCPUs (AMD EPYC), summing to 3.4 min."]}}